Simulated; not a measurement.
{"material": "amorphous Si₉₄Ti₆ oxide", "family": "silicate glasses and oxynitrides", "design": {"base": "Si", "second": "Ti", "second_percent": 6, "third": null, "third_percent": 0, "fourth": null, "fourth_percent": 0, "nitrogen": 0}, "nominal_atomic_percent": {"O": 66.67, "Si": 31.33, "Ti": 2.0}, "method": "One cell of this glass, which learned potentials quenched from the melt and DFT then relaxed. One cell's values scatter about the glass's. Springs kept the hot anions from pairing. So fast a quench leaves more disorder than a real glass has, and the composition may really crystallise or unmix. VASP then calculated the cells in r²SCAN+rVV10 at one k-point, without spin. A cell counts as relaxed if no force is over 0.15 eV/Å. A learned potential proposes how the ions follow a strain or a field, and directions in which it slides are pinned. That can leave one cell's modulus a fifth too high. The moduli are Voigt's averages, an upper bound. Neighbours are counted within 1.32 times the cation's usual distance to its three nearest anions, and their means are over the cations. The mean bond length averages each kind of bond's median. The formation energy is from the elements' crystals and molecules, whose runs had their own cutoff and k-meshes, with no correction. The electrons' responses are plain r²SCAN's. The spectrum is of independent electrons on a finer mesh, with the empty bands raised by HSE06's shift. Tauc's line is fitted where α is 30,000 to 100,000 per cm, and no gap is given where it ends well below the cells' lowest transitions. The index is at 633 nm, from ε∞ in a finite field, with that spectrum's dispersion.", "check_against_measurements": {"summary": "Against measurements on dense films and bulk glasses of oxides and oxynitrides, this method's mean error, and its root-mean-square error in a change, were: density 1% low and 5% (45 cases); Young's modulus 18% low and 21% (29 cases); index 1% high and 3% (34 cases); dielectric constant κ 3% low and 37% (76 cases); Tauc gap 13% low and 23% (31 cases, and 1 with no value). Over amorphous materials of all sorts, they were 1% high and 2% for 50 bond lengths, and 1% high and 13% for 53 coordination numbers. No formation energy or thermal conductivity was compared.", "properties": {"density": {"bar": "met", "least_change_taken_as_resolved": "12%"}, "Young's modulus": {"bar": "missed, with an error in a change of 21% (23% among films), against a bar of 11% and 64% for predicting no change", "least_change_taken_as_resolved": "26%"}, "refractive index": {"bar": "missed, with an error in a change of 4.1% among films, against a bar of 3.5% and 19% for predicting no change", "least_change_taken_as_resolved": "7%"}, "dielectric constant κ": {"bar": "missed, with an error in a change of 37% (45% among films), against a bar of 15% and 90% for predicting no change", "least_change_taken_as_resolved": "45%"}, "Tauc gap": {"bar": "missed, with an error in a change of 23%, against a bar of 9% and 39% for predicting no change", "least_change_taken_as_resolved": "26%"}, "mean bond length": {"bar": "missed, with an error in a change of 2.7% among films, against a bar of 2% and 22% for predicting no change", "least_change_taken_as_resolved": "4%"}, "mean coordination number": {"bar": "missed, with an error in a change of 13% (15% among films), against a bar of 10% and 69% for predicting no change", "least_change_taken_as_resolved": "17%"}}}, "atoms_in_the_cell": {"O": 66, "Si": 31, "Ti": 2}, "density_g_per_cm3": 2.339, "youngs_modulus_gpa": 69.548, "mean_coordination": 4.0, "mean_bond_length_angstrom": 1.633, "formation_energy_ev_per_atom": -2.98, "static_dielectric_constant": 4.08, "refractive_index": 1.509, "bulk_modulus_gpa": 37.517, "shear_modulus_gpa": 29.197, "electronic_dielectric_constant": 2.249, "hse06_gap_between_levels_at_gamma_ev": 5.865, "failures": [], "structure_from_the_learned_potential": {"cubic_cell_side_angstrom": 11.302, "positions_angstrom": {"O": [[3.453, 6.714, 0.389], [8.042, 7.446, 5.257], [8.291, 10.843, 1.952], [11.088, 5.784, 11.185], [0.807, 4.423, 1.76], [2.684, 10.421, 3.72], [5.623, 8.986, 9.617], [1.311, 3.782, 8.316], [5.54, 10.858, 0.246], [10.42, 9.628, 8.579], [2.5, 8.136, 5.103], [8.79, 6.068, 9.639], [8.924, 5.696, 6.949], [3.808, 6.093, 5.723], [7.011, 8.817, 3.184], [6.71, 3.875, 4.82], [10.949, 2.048, 5.997], [3.004, 1.777, 8.348], [1.382, 6.076, 6.444], [6.455, 2.153, 0.636], [0.407, 3.755, 4.285], [5.559, 7.864, 5.154], [3.44, 1.355, 2.511], [11.119, 6.589, 8.725], [7.922, 10.747, 4.678], [9.805, 3.943, 8.604], [9.916, 10.607, 11.134], [1.742, 5.987, 3.816], [5.683, 6.16, 7.402], [0.938, 10.01, 10.444], [1.274, 1.29, 3.996], [7.742, 0.462, 10.667], [10.525, 6.983, 4.959], [5.253, 1.384, 9.729], [6.676, 6.168, 3.426], [4.134, 3.993, 7.725], [9.184, 0.431, 7.095], [0.135, 3.305, 10.641], [6.463, 10.157, 7.345], [2.757, 6.564, 9.14], [5.056, 3.457, 2.306], [10.96, 1.69, 8.648], [0.682, 8.72, 3.474], [1.363, 8.697, 7.641], [2.315, 4.64, 10.89], [4.079, 10.719, 8.417], [4.593, 2.33, 4.666], [9.557, 9.106, 3.497], [7.026, 4.393, 8.488], [3.206, 8.096, 2.602], [5.326, 8.342, 0.915], [0.565, 11.202, 7.1], [6.695, 1.488, 6.046], [6.742, 1.743, 3.319], [7.614, 3.975, 2.294], [1.513, 11.261, 1.513], [3.027, 9.374, 0.37], [10.729, 9.313, 5.875], [2.193, 2.84, 6.075], [10.258, 8.124, 10.679], [8.914, 5.114, 4.346], [7.617, 9.236, 0.013], [4.411, 8.379, 7.345], [2.887, 0.461, 10.58], [2.781, 3.753, 3.355], [4.839, 5.212, 9.873]], "Si": [[9.149, 6.273, 5.455], [2.281, 8.865, 3.685], [6.519, 2.795, 2.079], [1.384, 4.515, 3.252], [10.252, 6.631, 10.096], [7.477, 4.783, 3.702], [10.707, 8.528, 4.456], [8.191, 9.931, 3.3], [3.386, 5.762, 10.399], [4.858, 7.133, 6.407], [8.406, 10.622, 0.333], [0.927, 2.454, 5.102], [2.334, 6.521, 5.221], [3.801, 0.752, 9.275], [2.175, 0.439, 2.935], [11.214, 3.229, 9.031], [2.071, 10.639, 0.101], [3.736, 8.127, 1.086], [2.691, 3.164, 7.601], [0.13, 9.667, 7.289], [5.417, 4.876, 8.365], [8.577, 5.005, 8.394], [10.713, 9.592, 10.18], [6.211, 0.919, 10.948], [6.01, 9.328, 11.152], [5.171, 9.558, 8.157], [0.79, 4.546, 0.154], [10.693, 1.015, 7.21], [3.954, 2.714, 3.219], [6.812, 7.584, 4.205], [6.209, 2.328, 4.771]], "Ti": [[7.589, 11.252, 6.371], [1.4, 6.937, 8.024]]}}, "structure_relaxed_by_dft": {"cubic_cell_side_angstrom": 11.281, "positions_angstrom": {"O": [[3.442, 6.693, 0.4], [8.036, 7.444, 5.236], [8.269, 10.847, 1.94], [11.094, 5.773, 11.13], [0.793, 4.411, 1.754], [2.695, 10.412, 3.735], [5.609, 8.949, 9.597], [1.295, 3.777, 8.3], [5.534, 10.829, 0.238], [10.409, 9.612, 8.562], [2.495, 8.119, 5.111], [8.772, 6.056, 9.624], [8.909, 5.694, 6.939], [3.805, 6.065, 5.687], [6.998, 8.809, 3.167], [6.718, 3.871, 4.821], [10.902, 2.045, 5.986], [2.98, 1.769, 8.326], [1.388, 6.042, 6.43], [6.422, 2.135, 0.648], [0.386, 3.761, 4.281], [5.543, 7.846, 5.13], [3.443, 1.36, 2.524], [11.09, 6.614, 8.685], [7.898, 10.738, 4.67], [9.787, 3.933, 8.586], [9.909, 10.611, 11.106], [1.727, 5.991, 3.793], [5.673, 6.138, 7.379], [0.949, 9.978, 10.428], [1.252, 1.292, 3.983], [7.724, 0.473, 10.624], [10.52, 6.983, 4.948], [5.235, 1.388, 9.7], [6.674, 6.153, 3.408], [4.114, 3.988, 7.707], [9.155, 0.407, 7.099], [0.13, 3.277, 10.629], [6.449, 10.123, 7.334], [2.751, 6.551, 9.135], [5.05, 3.466, 2.32], [10.93, 1.67, 8.641], [0.695, 8.72, 3.463], [1.381, 8.685, 7.612], [2.323, 4.606, 10.87], [4.061, 10.69, 8.404], [4.575, 2.355, 4.687], [9.546, 9.11, 3.476], [7.013, 4.37, 8.464], [3.227, 8.084, 2.618], [5.336, 8.308, 0.917], [0.571, 11.189, 7.076], [6.674, 1.491, 6.068], [6.708, 1.731, 3.334], [7.617, 3.947, 2.293], [1.517, 11.232, 1.52], [3.039, 9.352, 0.378], [10.705, 9.308, 5.86], [2.172, 2.834, 6.059], [10.237, 8.115, 10.672], [8.917, 5.113, 4.334], [7.619, 9.229, 0.001], [4.393, 8.35, 7.326], [2.885, 0.465, 10.572], [2.759, 3.753, 3.358], [4.833, 5.194, 9.854]], "Si": [[9.145, 6.27, 5.447], [2.294, 8.856, 3.692], [6.505, 2.783, 2.086], [1.363, 4.515, 3.245], [10.235, 6.628, 10.066], [7.483, 4.772, 3.69], [10.692, 8.527, 4.438], [8.173, 9.928, 3.285], [3.382, 5.741, 10.387], [4.847, 7.109, 6.382], [8.396, 10.623, 0.321], [0.902, 2.454, 5.093], [2.326, 6.5, 5.204], [3.783, 0.75, 9.253], [2.175, 0.443, 2.94], [11.186, 3.21, 9.019], [2.077, 10.613, 0.107], [3.745, 8.103, 1.096], [2.673, 3.158, 7.583], [0.14, 9.651, 7.271], [5.406, 4.855, 8.345], [8.558, 4.992, 8.377], [10.699, 9.579, 10.164], [6.191, 0.919, 10.918], [6.008, 9.297, 11.127], [5.151, 9.527, 8.142], [0.793, 4.521, 0.148], [10.661, 1.007, 7.198], [3.943, 2.726, 3.231], [6.802, 7.571, 4.185], [6.194, 2.331, 4.786]], "Ti": [[7.562, 11.226, 6.364], [1.407, 6.928, 8.001]]}}, "run_times": ["melt and quench on the learned potential PET-MAD-S 1.6 (with VASP's single points, to correct its pressure), 6 runs (99 atoms): 4,328 to 8,093 s each on 4 vCPUs (AMD EPYC).", "r²SCAN+rVV10 relaxation in VASP, 6 runs (99 atoms): 255 to 745 s each on 16 vCPUs (AMD EPYC, Intel Xeon).", "r²SCAN response to a field in VASP, 4 runs (99 atoms): 1,248 to 1,604 s each on 16 vCPUs (AMD EPYC).", "r²SCAN+rVV10 force constants in VASP, 4 runs (99 atoms): 479 to 1,087 s each on 16 vCPUs (AMD EPYC, Intel Xeon).", "r²SCAN+rVV10 elastic constants in VASP, 6 runs (99 atoms): 635 to 1,236 s each on 16 vCPUs (AMD EPYC, Intel Xeon).", "HSE06 levels in VASP, 4 runs (99 atoms): 116 to 211 s each on 16 vCPUs (AMD EPYC, Intel Xeon).", "r²SCAN optical spectrum in VASP, 4 runs (99 atoms): 381 to 643 s each on 16 vCPUs (AMD EPYC, Intel Xeon).", "r²SCAN response to a field in VASP (again, by damped steps, as the Born charges had missed their sum rule), 3 runs (99 atoms): 1,603 to 2,859 s each on 16 vCPUs (AMD EPYC)."]}